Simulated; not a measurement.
{"fragment": "cyclo[CH2CH2CHCHCH]", "formula": "C5H7", "face": "HfN(100)", "about": "Part of a network of reactions for the thermal atomic layer deposition of HfN on itself. The slab was cut from the crystal at rev-vdW-DF2's lattice (a = 4.529 Å), and is 6.9 Å thick, with its lowest 50% of atoms held and Hf and N outermost. In rev-vdW-DF2 it had the lowest surface energy of 6 endings with the film's own formula, of 6 low-index faces that aren't polar, each in its smallest cell. In rev-vdW-DF2's tests of this slab with Cl, CO and an adatom, a finer k-mesh than the energies' moved an energy of adsorption by up to 0.02 eV (1.1%), a wider cell (where the site was the same) by 0.01 eV (0.6%), and more held layers by 0.07 eV (3.0%), where the percentages are of those energies' mean size. Its low work function can bring the program's warning of density in the vacuum, but 7.5 Å more vacuum moved the energies of NH₃, NH₂ and Br by at most 0.001 eV (0.1% of their binding). Vibrations are taken on a rigid slab, so by the reduced mass the stretch of a bond to one of its N, other than H's, can be a quarter or more too low.", "method": "Plane-wave PAW DFT. rev-vdW-DF2 made the structures and vibrations, from starts that learned potentials proposed, and r²SCAN+rVV10, optB88-vdW and RPBE are single points on those structures. optB88-vdW is close kin to rev-vdW-DF2, so their agreement shows little, and RPBE has no dispersion, so it binds large fragments too weakly. A star marks what is adsorbed. Each fragment is alone in its cell on a clean face, where a film that grows is crowded and rough. Energies are electronic, with no zero-point energy unless they say so. The slab is Hf40N40, with its lowest 40 atoms held, in a cell of 1.03 nm² by 25 Å, with a dipole correction. Its k-mesh is 2×2 shifted for structures and 3×3 for energies, which are extrapolated from a Gaussian smearing of 0.2 eV. Each energy had a search for lower electronic states. rev-vdW-DF2's also tested for a magnet, and the other methods have spin only where it found one. Free molecules and solids were relaxed in rev-vdW-DF2 too, in cells and meshes of their own, and each method has one cutoff for them and the slab. Atoms count as bonded within 1.22 times the sum of their covalent radii plus 0.1 Å, and hollows of different stacking aren't told apart. Wavenumbers are with the slab held still, so by the reduced mass the stretch of a bond to one of its atoms is too low, by up to about half where that atom is much the lighter.", "search": "The learned potential PET-MAD relaxed 112 starts, which were made by docking it at random sites. It then tried 96 changes to the lowest. Another learned potential relaxed 144 more starts. DFT relaxed 3 of the proposed structures.", "known_errors": ["Against 9 binding energies of H, O and small molecules on Ru, Rh and Ir, derived from measurements, the mean absolute error was 0.33 eV (29% of the mean size) in rev-vdW-DF2, 0.49 (43%) in r²SCAN+rVV10, 0.33 (29%) in optB88-vdW and 0.29 (25%) in RPBE. In rev-vdW-DF2, all of them were too strong. RPBE's error is mostly that of NH₃ and two alkanes, which it binds too weakly or not at all. In rev-vdW-DF2, 7 differences between them of over 0.2 eV (0.61 on average) were 25% off, and 100% had the right sign. So rev-vdW-DF2 missed our pass mark (0.2 eV and 25%, with differences under 50% off and 85% right in sign). Trends between faces are barely tested. No measured case had a halogen, a precursor or a large ligand, or was on Mo or a compound.", "A random 75 early fragments were searched again, about three times as hard and from another seed. In rev-vdW-DF2 that found a state over 0.1 eV lower (3% of a mean formation energy) in 6 of them, by at most 0.8 eV. The larger ones among them had had about 50 to 65 starts on PET-MAD, where later ones have 112."], "first_starts_that_became_something_else_on_PET-MAD": {"[CH]1[CH]2[CH2][CH2][CH]12*": 1}, "formation_energy_eV": {"reaction": "5 CH4(g) → cyclo[CH2CH2CHCHCH]* + 6.5 H2(g)", "rev-vdW-DF2": 3.89, "r²SCAN+rVV10": 4.22, "optB88-vdW": 3.72, "RPBE": 5.53, "range": "1.81 eV, 42% of their mean size (0.50 eV without RPBE)", "signs": "agree"}, "in_rev-vdW-DF2": {"bonded": "C to 1 Hf (×2)", "bonds_to_the_slab_Å": {"C3–Hf(s)": [2.53], "C11–Hf(s)": [2.54]}, "own_bonds_Å": {"C1–C3": 1.41, "C3–C5": 1.53, "C5–C8": 1.56, "C1–C11": 1.41, "C8–C11": 1.53}, "bader_charge_e": -0.69, "bader_charges_e": {"C1": -0.07, "C3": -0.28, "C5": 0.06, "C8": 0.06, "C11": -0.27}, "work_function_eV": {"clean": 2.87, "with_it": 2.83}, "d_band_centre_of_the_bonded_atoms_when_clean_eV": 1.44, "largest_move_of_a_slab_atom_Å": 0.13, "wavenumbers_cm-1": "75 85 95 204 206 254 270 520 565 685 710 766 811 874 882 945 952 983 1049 1055 1078 1138 1199 1243 1257 1354 1403 1426 1443 2740 2763 2916 2937 3030 3033 3072", "structure_Å": "C1 0.00 0.00 2.50; H2 0.34 -1.04 2.52; C3 0.89 1.09 2.47; H4 1.90 0.97 2.87; C5 0.07 2.32 2.87; H6 0.20 3.21 2.21; H7 0.36 2.69 3.87; C8 -1.42 1.83 2.87; H9 -2.05 2.47 2.21; H10 -1.88 1.96 3.87; C11 -1.36 0.36 2.47; H12 -2.11 -0.34 2.86; Hf(s) 1.39 0.91 -0.01; Hf(s) -1.64 -0.10 -0.01"}, "run_times": ["a search for a fragment's poses with the learned potential PET-MAD (92 atoms): 785 s on 16 vCPUs (Intel Xeon).", "relaxations with a learned potential, and not DFT (92 atoms): 28 s on one shared H100.", "rev-vdW-DF2 relaxation of a slab, 4 runs (80 to 92 atoms): 41 to 804 s each on 16 vCPUs (AMD EPYC, Intel Xeon).", "rev-vdW-DF2 single point on a slab, with a search for lower electronic states, 3 runs (80 to 92 atoms): 50 to 1,543 s each on 16 vCPUs (AMD EPYC, Intel Xeon).", "r²SCAN+rVV10 single point on a slab, with a search for lower electronic states, 2 runs (80 to 92 atoms): 185 to 245 s each on 16 vCPUs (AMD EPYC).", "optB88-vdW single point on a slab, with a search for lower electronic states, 2 runs (80 to 92 atoms): 68 to 156 s each on 16 vCPUs (AMD EPYC, Intel Xeon).", "RPBE single point on a slab, with a search for lower electronic states, 2 runs (80 to 92 atoms): 60 to 70 s each on 16 vCPUs (AMD EPYC, Intel Xeon).", "rev-vdW-DF2 force constants of an adsorbate by finite differences in the DFT code, 2 runs (92 atoms): 616 to 2,067 s each on 16 vCPUs (AMD EPYC, Intel Xeon)."]}